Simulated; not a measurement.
{"formula": "SrGa2Br8", "space_group": "C2/m", "property": "refractive index and optical absorption", "method": {"name": "r²SCAN+rVV10 by independent particles, moved to HSE06's gap, without excitons, local fields, phonons or spin–orbit coupling", "program": "dft", "known_error": "In our tests on 54 crystals with direct gaps over 1.2 eV, it missed the refractive index measured below the gap by 3% on average, while Abbe numbers were about a quarter too high, and absorption near the edge was often only half the measured."}, "notes": ["Local fields would lower the index and the absorption most for light polarised perpendicular to its chains.", "The onsets rest on HSE06's gap, which is too narrow in such halides, and leave out excitons, which lower a real edge and so take back part of that error. In our tests on five, that gap lay from 1.5 eV under the measured edge of absorption to 0.3 above it.", "The remaining notes are on the crystal's structure and ground state.", "The gap of a halide in r²SCAN+rVV10 is typically 25 to 35% too narrow, by our tests."], "caution": "Some of these results are doubtful; see the notes after them.", "structure": {"cell": {"a": 13.382, "b": 7.913, "c": 7.21, "beta": 103.98}, "sites": [["Sr", "2a", 0, 0, 0], ["Ga", "4i", 0.2009, 0, 0.6791], ["Br", "4i", 0.1808, 0, 0.3445], ["Br", "4i", 0.3773, 0, 0.7965], ["Br", "8j", 0.1152, 0.2326, 0.7723]], "relaxed_in": "r²SCAN+rVV10", "starting_structure": "a calculated one from the Open Quantum Materials Database"}, "values": {"refractive_index_at_long_wavelengths": 1.82, "electronic_permittivity": 3.3, "refractive_index_at_589_nm": 1.86, "refractive_index_at_589_nm_by_polarisation": {"along b": 1.83, "at 33° from c": 1.85, "at 19° from a": 1.89}, "birefringence_at_long_wavelengths": 0.051, "birefringence_at_589_nm": 0.055, "abbe_number": 28, "onset_of_direct_absorption_at_1_per_μm_eV": 4.4, "onset_above_band_gap_eV": 0.09, "onset_of_direct_absorption_at_10_per_μm_eV": 4.99, "direct_absorption_at_589_nm_per_μm": 0, "efficiency_of_an_ideal_solar_cell_0.5_μm_thick_by_direct_absorption_percent": 0.0}, "ground_state": {"method": "r²SCAN+rVV10", "program": "dft", "energy_above_hull_meV_per_atom": 35, "magnetic_order": "none"}, "notes_on_the_results": {"notes": ["Every transition is moved up by 0.73 eV, which makes the least direct gap 4.30 eV, as in HSE06. That is also its band gap.", "The transition across r²SCAN+rVV10's least direct gap, at Γ, is allowed: its Kane energy 2|p|²/m is 1.32 eV, as a mean over polarisations. That is summed over the 2 transitions within about 0.03 eV of the lowest. Another strong transition lies only 0.12 eV higher, and isn't counted.", "Some polarisation reaches 1 per μm at 4.32 eV, and at 4.60 eV all of them do, a spread of 0.28 eV. The first polarisation lies along b and the last at 7° from a, 90° apart.", "Up to 11 eV, the mean ε₂, smoothed by 0.1 eV, has peaks of 1.8 at 5.4 eV, 6.2 at 7.9 eV and 4.5 at 10.3 eV.", "Spin–orbit coupling, which is left out, narrows the least direct gap by 0.13 eV, and may move the onsets by as much.", "The remaining notes are on the crystal's structure and ground state.", "The crystal's relaxation moved far from the starting structure.", "The crystal lies 35 meV per atom above another structure of this formula, one built by analogy with a form of SrAl₂Cl₈, in space group P2/c."]}, "run_times": {"this_property": ["HSE06 single point with band energies (11 atoms, 18 k-points, bands at 5 k-points): 25 s on 16 vCPUs (Intel Xeon).", "r²SCAN+rVV10 single point with independent-particle optics (11 atoms, 48 k-points, 115 bands, k·p interpolation between the k-points): 88 s on 4 vCPUs (Intel Xeon).", "r²SCAN+rVV10 single point with independent-particle optics (11 atoms, 48 k-points, 1 k-point for the optics, 36 empty bands): 40 s on 4 vCPUs (Intel Xeon).", "Together these used 15 vCPU-minutes."]}}